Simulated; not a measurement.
{"formula": "KLiSnBr6", "space_group": "P-31c", "property": "relaxed structure and formation energy", "method": {"name": "r²SCAN+rVV10", "program": "dft"}, "notes": ["A learned potential took the relaxation's first steps, and DFT finished it. No distortion of lower symmetry was looked for, except any that an order of spins or orbitals brings, so the crystal may be unstable against one.", "The values with spin–orbit coupling rest on a further run, with no atom moved. All the others leave it out.", "The hull is built from a list of measured and predicted phases of these elements, in the same method. Most of those were relaxed by a learned potential and then loosely by DFT, which in a few left the potential's cell as it was.", "The formation energy is relative to bcc K, bcc Li, grey Sn and solid Br₂.", "Our list of phases has no other structure of this formula, so none was compared.", "The gap of a halide in r²SCAN+rVV10 is typically 25 to 35% too narrow, by our tests."], "values": {"formation_energy_eV_per_atom": -1.243, "energy_above_hull_meV_per_atom": 43, "cohesive_energy_eV_per_atom": 2.9, "band_gap_eV": 2.42, "gap_is_direct": false, "least_direct_gap_eV": 2.45, "density_g_per_cm3": 3.72, "volume_Å3_per_atom": 31.94, "magnetic_order": "none", "formation_energy_with_spin_orbit_eV_per_atom": -1.239, "band_gap_with_spin_orbit_eV": 2.33, "least_direct_gap_with_spin_orbit_eV": 2.33, "dimensions_of_bonding": 3, "is_polar": false, "nearest_neighbours_Å": {"Sn–Br": 2.63, "Li–Br": 2.71, "K–Br": 3.21}, "neighbours": {"K": "6 Br at 3.21 Å [KBr₆ octahedron, angles 87 to 93°]", "Li": "6 Br at 2.71 Å [LiBr₆ octahedron, angles 82 to 96°]", "Sn": "6 Br at 2.63 Å [SnBr₆ octahedron, angles 85 to 96°]", "Br": "1 Sn at 2.63 Å, 1 Li at 2.71 Å and 1 K at 3.21 Å"}, "shortest_distances_of_other_pairs_Å": {"Li–Sn": 3.99}, "lowest_mixture_of_other_formulas": [{"formula": "K2SnBr6", "space_group": "P2_1/c", "share_of_atoms": 0.5, "formation_energy_eV_per_atom": -1.362, "structure_is_from": "the Materials Project"}, {"formula": "Li2SnBr6", "space_group": "P-31m", "share_of_atoms": 0.5, "formation_energy_eV_per_atom": -1.208, "structure_is_by_analogy": true}], "energy_above_that_mixture_meV_per_atom": 43}, "structure": {"cell": {"a": 6.904, "c": 13.929}, "sites": [["K", "2b", 0, 0, 0], ["Li", "2c", "1/3", "2/3", 0.25], ["Sn", "2d", "2/3", "1/3", 0.25], ["Br", "12i", 0.0093, 0.3732, 0.6408]], "relaxed_in": "r²SCAN+rVV10", "before_relaxation": {"source": "a calculated one from the Alexandria database", "space_group": "P-31c", "cell": {"a": 7.053, "c": 14.513}, "sites": [["K", "2b", 0, 0, 0], ["Li", "2c", "1/3", "2/3", 0.25], ["Sn", "2d", "2/3", "1/3", 0.25], ["Br", "12i", 0.0109, 0.3763, 0.644]]}}, "notes_on_the_results": {"notes": ["Through its 6 Br, Li shares edges with 3 Sn. Through its 6 Br, Sn shares edges with 3 Li. That count leaves out K.", "No moments survive from a start with parallel spins.", "The band gap is indirect, from a point near k = (0.12, 0.12, 0.46) to Γ. The least direct gap lies at Γ. Here k is in the reciprocal axes of the conventional cell."], "on_the_method": {"known_error": "On compounds with a large volume per atom in our tests, it missed measured formation enthalpies by 0.06 eV per atom and volumes by 1.7% on average. Its competing phases and elements may have used any of our builds. Put on one zero, their energies agreed within 0.13 meV per atom in nine of ten, but about one magnetic run in fifty ended in another state."}}, "run_times": {"relaxation_and_ground_state": ["The learned potential PET-MAD, first guess at the structure, which DFT may not use (18 atoms): 11 s on 4 vCPUs (Intel Xeon).", "r²SCAN+rVV10 single point, 2 runs (18 atoms): 6 s (75 k-points) and 15 s (32 k-points, spin-polarised) on 16 vCPUs (Intel Xeon).", "r²SCAN+rVV10 single point (18 atoms, 12 k-points): 12 s on 4 vCPUs (Intel Xeon).", "r²SCAN+rVV10 relaxation (18 atoms, 32 k-points, 6 steps): 10 s on 16 vCPUs (Intel Xeon).", "r²SCAN+rVV10 single point with band energies, 3 runs (18 atoms, 32 k-points): from 7 s (bands at 29 k-points) to 19 s (bands at 12 k-points) on 16 vCPUs (Intel Xeon), summing to 35 s.", "r²SCAN+rVV10+SOC single point with band energies (18 atoms, 12 k-points, bands at 9 k-points): 20 s on 16 vCPUs (Intel Xeon).", "Together these used 24 vCPU-minutes."]}}